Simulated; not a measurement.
{"formula": "K4Ni(N3)6·2H2O", "space_group": "P-1", "property": "relaxed structure and formation energy", "method": {"name": "r²SCAN", "program": "dft", "known_error": "On compounds other than oxides and halides in our tests, it missed measured formation enthalpies by 0.06 eV per atom and volumes by 1.6% on average. Its competing phases and elements may have used any of our builds. Put on one zero, their energies agreed within 0.13 meV per atom in nine of ten, but about one magnetic run in fifty ended in another state."}, "notes": ["DFT took every step of the relaxation. No distortion of lower symmetry was looked for, except any that an order of spins or orbitals brings, so the crystal may be unstable against one.", "The hull is built from a list of measured and predicted phases of these elements, in the same method. Most of those were relaxed by a learned potential and then loosely by DFT, which in a few left the potential's cell as it was.", "In our tests the cohesive energies of 22 transition metals missed by 0.4 eV per atom on average, and a compound carries its elements' errors in proportion.", "A label such as K1 counts that element's sites, in the structure's order.", "Our list of phases has no other structure of this formula, so none was compared.", "r²SCAN makes azides too stable beside N₂. In our tests without dispersion, 11 metal azides all came out below their measured formation enthalpies (Gray and Waddington, 1956, Proc. R. Soc. Lond. A 235, 106), by 0.5 to 1.1 eV for each N₃ group. So an azide can seem stable though the real one would release energy by giving off N₂.", "r²SCAN can choose the wrong magnetic order, or give one to a crystal that really has none."], "caution": "Some of these results are doubtful; see the notes after them.", "structure": {"cell": {"a": 6.457, "b": 11.038, "c": 11.203, "alpha": 79.82, "beta": 89.09, "gamma": 83.57}, "sites": [["K", "2i", 0.1618, 0.01, 0.364], ["K", "2i", 0.2167, 0.9886, 0.8694], ["K", "2i", 0.2304, 0.5929, 0.0684], ["K", "2i", 0.2631, 0.4138, 0.429], ["Ni", "2i", 0.265, 0.4954, 0.7473], ["O", "2i", 0.2312, 0.9965, 0.1182], ["O", "2i", 0.2632, 0.0014, 0.6088], ["N", "2i", 0.0078, 0.6916, 0.8217], ["N", "2i", 0.0125, 0.4032, 0.2105], ["N", "2i", 0.0297, 0.7833, 0.8547], ["N", "2i", 0.0306, 0.2995, 0.7217], ["N", "2i", 0.019, 0.7903, 0.22], ["N", "2i", 0.0463, 0.7855, 0.5313], ["N", "2i", 0.0791, 0.3922, 0.6627], ["N", "2i", 0.1687, 0.6993, 0.5556], ["N", "2i", 0.2452, 0.3793, 0.9217], ["N", "2i", 0.2921, 0.6103, 0.5797], ["N", "2i", 0.3462, 0.2828, 0.9469], ["N", "2i", 0.4489, 0.1872, 0.9726], ["N", "2i", 0.4496, 0.6071, 0.8297], ["N", "2i", 0.4581, 0.2032, 0.276], ["N", "2i", 0.464, 0.6174, 0.2868], ["N", "2i", 0.4795, 0.7138, 0.3161], ["N", "2i", 0.4942, 0.703, 0.7764], ["N", "2i", 0.4924, 0.8088, 0.3454], ["H", "2i", 0.3061, 0.0673, 0.0869], ["H", "2i", 0.3356, 0.073, 0.6141], ["H", "2i", 0.3293, 0.9228, 0.1218], ["H", "2i", 0.3612, 0.9285, 0.6376]], "relaxed_in": "r²SCAN", "before_relaxation": {"source": "a calculated one from the Materials Cloud three-dimensional crystals database, as copied in the data set Massive Atomic Diversity", "space_group": "P-1", "cell": {"a": 6.412, "b": 10.92, "c": 11.108, "alpha": 81.15, "beta": 89.46, "gamma": 83.32}, "sites": [["K", "2i", 0.1703, 0.0046, 0.3693], ["K", "2i", 0.1934, 0.9924, 0.8718], ["K", "2i", 0.235, 0.59, 0.0725], ["K", "2i", 0.2655, 0.4131, 0.4283], ["Ni", "2i", 0.263, 0.4959, 0.7476], ["O", "2i", 0.2532, 0.9934, 0.122], ["O", "2i", 0.2604, 0.0018, 0.6192], ["N", "2i", 0.0036, 0.69, 0.8293], ["N", "2i", 0.014, 0.4032, 0.2111], ["N", "2i", 0.0236, 0.7802, 0.8705], ["N", "2i", 0.0271, 0.3017, 0.7183], ["N", "2i", 0.0275, 0.7875, 0.2239], ["N", "2i", 0.0417, 0.7859, 0.5362], ["N", "2i", 0.0803, 0.3938, 0.6603], ["N", "2i", 0.1656, 0.6983, 0.5601], ["N", "2i", 0.2457, 0.3816, 0.9169], ["N", "2i", 0.2903, 0.6079, 0.5838], ["N", "2i", 0.3417, 0.282, 0.9417], ["N", "2i", 0.4389, 0.1829, 0.9675], ["N", "2i", 0.4423, 0.6078, 0.8314], ["N", "2i", 0.4651, 0.2022, 0.2754], ["N", "2i", 0.4683, 0.6163, 0.2874], ["N", "2i", 0.4839, 0.7102, 0.3264], ["N", "2i", 0.4871, 0.7039, 0.7778], ["N", "2i", 0.4975, 0.8021, 0.3665], ["H", "2i", 0.3176, 0.0684, 0.0846], ["H", "2i", 0.3371, 0.0755, 0.6209], ["H", "2i", 0.3553, 0.9206, 0.1122], ["H", "2i", 0.3612, 0.9267, 0.6479]]}}, "values": {"formation_energy_eV_per_atom": -0.202, "energy_above_hull_meV_per_atom": 188, "cohesive_energy_eV_per_atom": 3.97, "band_gap_eV": 2.37, "gap_is_direct": true, "least_direct_gap_eV": 2.37, "density_g_per_cm3": 2.14, "volume_Å3_per_atom": 13.46, "magnetic_order": "antiferromagnetic", "kind_of_order_is_decided_in_this_method": false, "net_moment_μB_per_formula_unit": 0.0, "dimensions_of_bonding": 3, "is_polar": false, "nearest_neighbours_Å": {"O–H": 0.97, "N–N": 1.16, "Ni–N": 2.09, "K–N": 2.71, "K–O": 2.77}, "neighbours": {"K1": "3 O (1 at 2.77 and 2 at 2.81 Å) and 6 N at 2.91 to 3.36 Å [2 more N at 3.64 to 3.71 Å]", "K2": "5 N at 2.71 to 3.41 Å and 3 O (1 at 2.81, 1 at 2.88 and 1 at 2.91 Å) [3 more N at 3.62 to 3.69 Å]", "K3": "12 N at 2.88 to 3.33 Å [2 more N at 3.44 to 3.51 Å]", "K4": "13 N at 2.84 to 3.46 Å [5 more N at 3.61 to 3.67 Å]", "Ni": "6 N at 2.09 to 2.15 Å [NiN₆ octahedron, angles 87 to 93°; 4 more N at 2.82 to 2.87 Å]", "O1 and O2": "2 H at 0.97 to 0.98 Å (106 to 107° apart) and 3 K at 2.77 to 2.91 Å", "N1, N4, N8, N11, N16 and N17": "2 N at 1.16 to 1.19 Å (179° apart) and 1 K at 3.10 to 3.33 Å", "N2, N7, N9, N10, N13 and N15": "1 N at 1.18 to 1.19 Å, 1 Ni at 2.09 to 2.15 Å (N–N–Ni 115 to 122°) and 2 K at 2.84 to 3.10 Å", "N3 and N5": "1 N at 1.16 Å and 3 K (1 at 2.71 to 2.76 and 2 at 3.09 to 3.36 Å)", "N6, N12 and N14": "1 N at 1.16 to 1.17 Å and 3 K at 2.91 to 3.41 Å", "N18": "1 N at 1.16 Å and 2 K at 2.94 and 3.46 Å", "H1, H2 and H4": "1 O at 0.97 to 0.98 Å, facing 1 N at 1.89 to 1.97 Å (O–H···N 160 to 168°)", "H3": "1 O at 0.97 Å, facing 1 N at 2.16 Å (O–H···N 148°)"}, "shortest_distances_of_other_pairs_Å": {"K–K": 3.6, "K–Ni": 3.74}, "lowest_mixture_of_other_formulas": [{"formula": "N2", "space_group": "Pa-3", "share_of_atoms": 0.483, "formation_energy_eV_per_atom": -0.016, "structure_is_from": "the Materials Project"}, {"formula": "KOH", "space_group": "P2_1/c", "share_of_atoms": 0.207, "formation_energy_eV_per_atom": -1.441, "structure_is_from": "the Materials Project"}, {"formula": "KN3", "space_group": "I4/mcm", "share_of_atoms": 0.138, "formation_energy_eV_per_atom": -0.191, "structure_is_from": "the Materials Project"}, {"formula": "KNH2", "space_group": "P2_1/m", "share_of_atoms": 0.138, "formation_energy_eV_per_atom": -0.421, "structure_is_from": "the Materials Project"}, {"formula": "Ni", "share_of_atoms": 0.035}], "energy_above_that_mixture_meV_per_atom": 188}, "measured": ["Measured: volume 13.71 Å³/atom (diffraction)."], "notes_on_the_results": {"notes": ["The lowest orders that were compared lie within 1 meV per magnetic atom of each other, so in this method the crystal would order only below about 10 K, if at all, unless other pairs of spins couple more strongly.", "Started from a learned potential's guess instead, DFT ends with 52 of the 58 atoms over 0.15 Å from the places that are given, by up to 0.64 Å for N, in a cell that is strained by up to 7%. That is 46 meV lower for all 58 atoms together.", "The formation energy is relative to bcc K, ferromagnetic fcc Ni, O₂ molecules, N₂ molecules and H₂ molecules.", "The magnetic order is undecided, since the lowest states are too close to rank with confidence.", "The gap depends on the order: in r²SCAN and on the same k-points, another state, with a net moment of 2.0 μB per formula unit, has a gap that is 0.05 eV narrower.", "The band gap is direct, at the zone-boundary point k = (0, 0, 0.5). The valence bands are as high at Γ, to within 0.01 eV. Here k is in the reciprocal axes of the conventional cell.", "Without a U, the gap in r²SCAN of a compound with moments on an open d shell can be several times too narrow."]}, "run_times": {"relaxation_and_ground_state": ["The learned potential PET-OMat, first guess at the structure, which DFT may not use (58 atoms): 20 s on 4 vCPUs (AMD EPYC).", "r²SCAN single point, 50 runs: from 8 s (58 atoms, 12 k-points, light settings) to 1.9 min (58 atoms, 54 k-points, spin-polarised) on 16 vCPUs, summing to 20 min.", "r²SCAN relaxation, 4 runs (58 atoms, 12 k-points, spin-polarised): from 24 s (2 steps) to 88 s (14 steps) on 16 vCPUs (AMD EPYC), summing to 3.1 min.", "r²SCAN single point with band energies, 2 runs (58 atoms, 54 k-points, spin-polarised): 2.8 min (bands at 30 k-points) and 5.3 min (bands at 86 k-points) on 16 vCPUs (AMD EPYC).", "Together these used 8.3 vCPU-hours."]}}